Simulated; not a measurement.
{"formula": "BaSrCrO4", "space_group": "P2_1/m", "property": "refractive index and optical absorption", "method": {"name": "r²SCAN+U by independent particles, moved to HSE06's gap, without excitons, local fields, phonons or spin–orbit coupling", "program": "dft", "known_error": "We have no test on magnets, and in our tests on 54 other crystals with direct gaps over 1.2 eV, it missed the refractive index measured below the gap by 3% on average."}, "notes": ["In a magnet one shift for all transitions is crude, and those within an ion's own shell, which colour many such crystals, are missing.", "The onsets share the error of HSE06's gap. In our tests on 44 magnetic insulators of 3d metals, HSE06 missed the measured gap, mostly an edge of absorption, by 0.7 eV on average, and was usually too wide.", "The remaining notes are on the crystal's structure and ground state.", "In our tests on oxides, the gap in r²SCAN with a U missed measured ones by 0.5 eV on average, and was about as often too wide as too narrow.", "r²SCAN+U can choose the wrong magnetic order, or give one to a crystal that really has none."], "caution": "The crystal's structure or ground state is in some doubt; see the notes after the results.", "values": {"refractive_index_at_long_wavelengths": 1.87, "electronic_permittivity": 3.49, "refractive_index_at_589_nm": 1.91, "refractive_index_at_589_nm_by_polarisation": {"along b": 1.86, "at 9° from a": 1.93, "nearly perpendicular to the ab plane": 1.94}, "birefringence_at_long_wavelengths": 0.075, "birefringence_at_589_nm": 0.084, "abbe_number": 28, "onset_of_direct_absorption_at_1_per_μm_eV": 3.63, "onset_above_band_gap_eV": 0.1, "onset_of_direct_absorption_at_10_per_μm_eV": 3.81, "direct_absorption_at_589_nm_per_μm": 0, "efficiency_of_an_ideal_solar_cell_0.5_μm_thick_by_direct_absorption_percent": 0.8}, "structure": {"cell": {"a": 5.899, "b": 5.859, "c": 7.255, "beta": 108.8}, "sites": [["Ba", "2e", 0.2108, 0.25, 0.4308], ["Sr", "2e", 0.3039, 0.25, 0.9613], ["Cr", "2e", 0.7498, 0.25, 0.8123], ["O", "2e", 0.9173, 0.25, 0.0597], ["O", "2e", 0.9351, 0.25, 0.6623], ["O", "4f", 0.4571, 0.5191, 0.2384]], "relaxed_in": "r²SCAN+U (U = 1 eV on Cr)", "starting_structure": "a calculated one from the Alexandria database"}, "ground_state": {"method": "r²SCAN+U", "program": "dft", "energy_above_hull_meV_per_atom": 49, "magnetic_order": "antiferromagnetic", "kind_of_order_is_decided_in_this_method": false}, "notes_on_the_results": {"notes": ["Every transition is moved up by 1.47 eV, which makes the least direct gap 3.57 eV, as in HSE06. The band gap in HSE06 is 3.53 eV, and without phonons nothing is absorbed between the two.", "The transition across r²SCAN+U's least direct gap is weak: its Kane energy 2|p|²/m is 0.03 eV, as a mean over polarisations. That is summed over the 2 transitions within about 0.03 eV of the lowest. No transition at that point up to 3.0 eV higher has a mean Kane energy of 1 eV.", "Some polarisation reaches 1 per μm at 3.60 eV, and at 3.74 eV all of them do, a spread of 0.14 eV. The first polarisation lies at 18° from a and the last at 18° from c, 74° apart.", "Up to 11 eV, the mean ε₂, smoothed, has peaks of 0.98 at 4.2 eV, 5.4 at 7.4 eV and 5.4 at 8.3 eV.", "The remaining notes are on the crystal's structure and ground state.", "The magnetic order is undecided, since the lowest states are too close to rank with confidence.", "The gap depends on the order: in r²SCAN+U and on the same k-points, another state, with a net moment of 2.0 μB per formula unit, has a gap that is 0.19 eV narrower."]}, "run_times": {"this_property": ["HSE06 single point with band energies (28 atoms, 18 k-points, bands at 6 k-points, spin-polarised): 75 s on 16 vCPUs (AMD EPYC).", "r²SCAN+U single point with independent-particle optics, 2 runs (28 atoms, 80 k-points, spin-polarised): 65 s (1 k-point for the optics, 103 empty bands) and 74 min (156 empty bands) on 16 vCPUs (AMD EPYC).", "Together these used 20 vCPU-hours."]}}